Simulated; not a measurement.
{"formula": "NiCu", "space_group": "Cmmm", "property": "plasma frequency and Fermi velocity", "method": {"name": "r²SCAN", "program": "The DFT code and BoltzTraP2 26.3.1", "known_error": "In our tests on 28 metals, its plasma frequencies missed the measured ones by 13% in the median and were mostly too high, most of all in the magnets Fe and FeSn, at 1.7 and 2.6 times the measured."}, "notes": ["BoltzTraP2 interpolated the bands from 1833 irreducible k-points. The sums over the Fermi surface are at 300 K, without spin–orbit coupling. The plasma frequency is Drude's, unscreened. All electrons are taken to have one mean free path λ, which isn't calculated. Correlations that make electrons heavier are left out.", "These are the figures of the magnetic order that is given, and can change much with that order."], "caution": "The crystal's structure or ground state is in some doubt; see the notes after the results.", "structure": {"cell": {"a": 2.586, "b": 4.109, "c": 4.123}, "sites": [["Ni", "2a", 0, 0, 0], ["Cu", "2c", 0.5, 0, 0.5]], "relaxed_in": "r²SCAN", "starting_structure": "a calculated one from the Materials Project"}, "values": {"plasma_frequency_eV": 5.68, "rms_fermi_velocity_1e5_m_per_s": 4.8, "resistivity_times_mean_free_path_1e-16_ohm_m2": 7.75, "lowest_plasma_frequency_eV": 5.22, "highest_plasma_frequency_eV": 5.92, "resistivity_times_mean_free_path_along_best_axis_1e-16_ohm_m2": 6.66, "resistivity_times_mean_free_path_along_worst_axis_1e-16_ohm_m2": 9.9}, "ground_state": {"method": "r²SCAN", "program": "dft", "energy_above_hull_meV_per_atom": 93, "magnetic_order": "antiferromagnetic", "kind_of_order_is_decided_in_this_method": false}, "notes_on_the_results": {"notes": ["The plasma frequency is 5.92 eV along a, 5.87 along b and 5.22 along c, with a root mean square of 5.68. On their own k-mesh, these sums have 0.59 states per eV and atom at the Fermi level.", "The resistivity times λ is 6.66 × 10⁻¹⁶ Ω m² along a, 7.35 along b and 9.90 along c, with a harmonic mean of 7.75.", "The remaining notes are on the crystal's structure and ground state.", "Another structure of this formula, one from the Materials Project in space group R-3m, lies 53 meV per atom below the crystal.", "The magnetic order is undecided, since the lowest states are too close to rank with confidence. DFT often gives a metal weak moments that the real one lacks, so this one's may not be real."]}, "run_times": {"this_property": ["r²SCAN single point with band energies, 7 runs (4 atoms, 5,488 k-points, spin-polarised): from 19 s (bands at 764 k-points) to 25 s (bands at 611 k-points) on 16 vCPUs (AMD EPYC), summing to 2.5 min.", "BoltzTraP2, band interpolation and Boltzmann transport, 3 runs (4 atoms, 16 bands): from 25 s (273 irreducible k-points) to 44 s (1,833 irreducible k-points) on 4 vCPUs (AMD EPYC), summing to 96 s.", "Together these used 46 vCPU-minutes."]}}